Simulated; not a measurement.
{"title": "On HfF₄(100) with one added HfF₄ unit, one Hf atom takes 3 CH₃ in exchange for the surface's halide", "sort": "ligand exchange", "process": "A model of a step in thermal atomic layer etching. Materials and reagents are varied systematically, so this pair needn't be a known or workable etch.", "surface": "HfF₄(100) with one added HfF₄ unit. The reacting atom is the added Hf. As prepared it has 6 F as neighbours, of which 2 F are terminal. But the starting surface here is a rebuilt form that a search found, 0.09 eV below the prepared one in r²SCAN+rVV10, in which the Hf atom has 6 F as neighbours.", "notation": "Each energy is that of its equation's right side less the left, so it's negative where energy is released. What isn't in square brackets is a gas.", "series": [{"series": "On fluorides and fluorinated surfaces, a metal atom takes 3 CH₃ in exchange for the surface's halide", "what_changes": "the surface", "here": "HfF₄(100) with one added HfF₄ unit"}, {"series": "On surfaces of HfF₄, a metal atom takes 3 CH₃ in exchange for the surface's halide", "what_changes": "the face or the site", "here": "HfF₄(100) with one added HfF₄ unit"}, {"series": "On HfF₄(100) with one added HfF₄ unit, one Hf atom takes 3 of an anionic ligand in exchange for the surface's halide", "what_changes": "the ligand", "here": "CH₃"}, {"series": "On HfF₄(100) with one added HfF₄ unit, one Hf atom takes one CH₃ after another", "what_changes": "their number", "here": 3}], "method": {"slab": "The slab was cut from the crystal, at r²SCAN+rVV10's lattice, as a stoichiometric and nonpolar one whose ending the learned potential PET-MAD chose. Both its sides were relaxed in r²SCAN+rVV10 before its lowest atoms were held. One formula unit was then put on top, in the lowest place that the potential found, as a model of a rough surface. A search with that potential then led to a lower form of its top, which DFT confirmed and relaxed. For this record DFT relaxed all but the 54 held atoms of the slab's 165 (Hf₃₃F₁₃₂), in a periodic cell of 12.51 by 12.51 Å at 104° (1.52 nm²) that is 35 Å high.", "dft": "Plane-wave PAW DFT in our DFT code, with a cutoff of 570 eV (around which the plane waves fade out), the Γ point alone, Gaussian smearing of 0.02 eV and a dipole correction. Each gas is one molecule in a box, at the same cutoff. Structures were converged on r²SCAN+rVV10's own forces, to 0.03 eV/Å unless a doubt says otherwise, by our optimiser, in which a learned potential only chooses the next point. Each energy is then a single point with a search for lower electronic states, magnetic ones included. The values in HSE06-D3(BJ), rev-vdW-DF2, RPBE and ωB97M-V are such single points on r²SCAN+rVV10's structures, and not those methods' own minima or saddles. RPBE has no dispersion term, so can put a state that dispersion binds, as it does a large adsorbed molecule, far too high.", "search": "Each changed surface was searched with the potential PET-MAD-S 1.6, learned from r²SCAN without spin, with D3(BJ) added, in 432 to 480 relaxations from random starts, short hot dynamics, ligands placed anew and hops of anions. Only forms in which every ligand is whole and bonded to the reacting atom, and no other metal atom has moved by over 1.6 Å, were counted. Those counts include a deeper search, from new starts and with more moves of anions, for the surface with 2 CH₃ on its Hf atom and 2 F fewer, the surface with 3 CH₃ on its Hf atom and 3 F fewer and the surface without its Hf atom and 4 F. The vacancy was also searched without the limit on moves, which gained 0.1 eV at most. More starts were then made from these states' forms and their relatives' (with other ligands, or more or fewer, on this slab or a like one), and most were first relaxed and ranked with a second learned potential. Such a start led DFT to the given form of [the starting surface]. This record's counts and times leave out that ranking, and the starts that weren't kept. Molecules' shapes and spins were searched with the learned potential OrbMol-v2. DFT relaxed the lowest one or few of each, and its own lowest is given. A lower form may exist.", "crystal": "The bulk crystal is HfF₄ in the space group C2/c, relaxed in r²SCAN+rVV10, with a 3×3×4 mesh of k-points."}, "known_errors": ["This sort missed our check against the temperatures at which chlorosilanes and TiCl₄ begin to etch fluoride powders, which tests only an order. Over 17 cases, the energy of an atom's whole removal from one flat face in r²SCAN+rVV10 put 28 of 38 like pairs (74%) in the measured order, where the mark was 75% and chance gives 50%. Those cases rest on seven slabs, and no other ligand or sort of surface was tested.", "A search with twice the effort and another seed led DFT to a form of one of the changed surfaces over 0.1 eV lower in 11 of 46 repeated cases (by up to 1.33 eV). Those repeats were made without any deeper search. On halides, slabs with 1.5 to 2.1 times the atoms changed 12 cases' energies by 0.076 eV on average (2.1% of their mean size), and by at most 0.22. VASP, on the same structures and where it found the same total moments, changed 26 cases' energies by 0.035 eV on average (1.3% of their mean size), and by at most 0.18. A finer k-mesh changed 24 cases' energies by 0.007 eV on average (0.2% of their mean size), and by at most 0.08.", "With two or more ligands on the atom, one search alone can miss a far lower form. ", "Molecules and crystals passed our check of the changes between like cases, against measured or tabulated enthalpies, which include the vibrations that these energies lack. r²SCAN+rVV10's mean errors, with their shares of the enthalpies' mean size, were 0.17 eV (5%) for 19 sublimations of halides, 0.10 eV (9%) for 13 gaseous dimers and adducts, 0.31 eV (33%) for 9 gas reactions that each exchange two to four F for Cl (half of it from InF₃ alone) and 0.33 eV (35%) for 4 reactions that form gaseous acetylacetonates. In the first two groups its values mostly lie above the enthalpies. On r²SCAN+rVV10's structures the four shares were 4, 8, 50 and 52% in HSE06-D3(BJ); 11, 10, 39 and 46% in rev-vdW-DF2; 43, 42, 41 and 53% in RPBE; 4, 5, 35 and 24% in ωB97M-V.", "Energies are electronic ones, extrapolated to no smearing, with no zero-point, thermal or entropy terms and no spin–orbit coupling. They hold for this slab and coverage, and the slab's size wasn't varied for this case.", "These are differences between minima. No barrier was calculated, nor any decomposition of the ligands, and each gas is the one written molecule, though some would condense or form larger ones."], "values": [{"quantity": "energy to take up the last ligand from its acid", "definition": "[the surface with 2 CH₃ on its Hf atom and 2 F fewer] + CH₄ → [the surface with 3 CH₃ on its Hf atom and 3 F fewer] + HF", "eV": {"r²SCAN+rVV10": 2.73, "HSE06-D3(BJ)": 2.21, "rev-vdW-DF2": 2.26, "RPBE": 1.29, "ωB97M-V": 2.77}, "agreement": "The 4 methods with dispersion agree on the sign, and span 0.56 eV, or 21% of r²SCAN+rVV10's value. RPBE, without dispersion, has the same sign as r²SCAN+rVV10."}, {"quantity": "energy for the atom to leave with its ligands", "definition": "[the surface with 3 CH₃ on its Hf atom and 3 F fewer] → [the surface without its Hf atom and 4 F] + HfF(CH₃)₃", "eV": {"r²SCAN+rVV10": 1.79, "HSE06-D3(BJ)": 1.66, "rev-vdW-DF2": 1.33, "RPBE": 0.24, "ωB97M-V": 1.75}, "agreement": "The 4 methods with dispersion agree on the sign, and span 0.46 eV, or 26% of r²SCAN+rVV10's value. RPBE, without dispersion, has the same sign as r²SCAN+rVV10."}, {"quantity": "energy for the atom to leave as its plain halide", "definition": "[the starting surface] → [the surface without its Hf atom and 4 F] + HfF₄", "eV": {"r²SCAN+rVV10": 2.21, "HSE06-D3(BJ)": 1.61, "rev-vdW-DF2": 1.27, "RPBE": -0.78, "ωB97M-V": 2.27}, "agreement": "The 4 methods with dispersion agree on the sign, and span 1.00 eV, or 45% of r²SCAN+rVV10's value. RPBE, without dispersion, has the opposite sign to r²SCAN+rVV10."}, {"quantity": "energy of the whole removal from this site", "definition": "[the starting surface] + 3 CH₄ → [the surface without its Hf atom and 4 F] + HfF(CH₃)₃ + 3 HF", "eV": {"r²SCAN+rVV10": 9.45, "HSE06-D3(BJ)": 8.46, "rev-vdW-DF2": 8.32, "RPBE": 6.23, "ωB97M-V": 9.29}, "agreement": "The 4 methods with dispersion agree on the sign, and span 1.13 eV, or 12% of r²SCAN+rVV10's value. RPBE, without dispersion, has the same sign as r²SCAN+rVV10."}, {"quantity": "energy of the whole removal from the bulk crystal", "definition": "[one Hf atom's share of the bulk crystal] + 3 CH₄ → HfF(CH₃)₃ + 3 HF", "eV": {"r²SCAN+rVV10": 9.96, "HSE06-D3(BJ)": 9.24, "rev-vdW-DF2": 9.03, "RPBE": 7.5, "ωB97M-V": 9.8}, "agreement": "The 4 methods with dispersion agree on the sign, and span 0.93 eV, or 9% of r²SCAN+rVV10's value. RPBE, without dispersion, has the same sign as r²SCAN+rVV10."}, {"quantity": "energy to take up the last ligand from another reagent", "definition": "[the surface with 2 CH₃ on its Hf atom and 2 F fewer] + Al(CH₃)₃ → [the surface with 3 CH₃ on its Hf atom and 3 F fewer] + AlF(CH₃)₂", "eV": {"r²SCAN+rVV10": 0.56, "HSE06-D3(BJ)": 0.17, "rev-vdW-DF2": 0.16, "RPBE": -0.77, "ωB97M-V": 0.65}, "agreement": "The 4 methods with dispersion agree on the sign, and span 0.49 eV, or 87% of r²SCAN+rVV10's value. RPBE, without dispersion, has the opposite sign to r²SCAN+rVV10."}, {"quantity": "energy of the whole removal from this site by that reagent", "definition": "[the starting surface] + 3 Al(CH₃)₃ → [the surface without its Hf atom and 4 F] + HfF(CH₃)₃ + 3 AlF(CH₃)₂", "eV": {"r²SCAN+rVV10": 2.94, "HSE06-D3(BJ)": 2.34, "rev-vdW-DF2": 2.01, "RPBE": 0.05, "ωB97M-V": 2.95}, "agreement": "The 4 methods with dispersion agree on the sign, and span 0.94 eV, or 32% of r²SCAN+rVV10's value. RPBE, without dispersion, has the same sign as r²SCAN+rVV10."}], "notes": ["HSE06-D3(BJ), rev-vdW-DF2 and above all RPBE put the prepared surface below the rebuilt one, which shifts their values wherever only one side is rebuilt.", "In the search for the surface with 2 CH₃ on its Hf atom and 2 F fewer, the learned potential met a form 2.69 eV below its own lowest, in which a ligand broke up or bonded to another atom than a metal's, and which DFT didn't calculate. That potential is unreliable where electrons pass to such a metal: it put a hydride on ZrF₄ 2.2 eV lower with its H moved to an F, which in r²SCAN+rVV10 is 2.7 eV higher.", "With 2 CH₃, a form with a ligand on a neighbouring atom may lie lower.", "In the search for the surface with 3 CH₃ on its Hf atom and 3 F fewer, the learned potential met a form 2.84 eV below its own lowest, in which a ligand broke up or bonded to another atom than a metal's, and which DFT didn't calculate. That potential is unreliable where electrons pass to such a metal: it put a hydride on ZrF₄ 2.2 eV lower with its H moved to an F, which in r²SCAN+rVV10 is 2.7 eV higher.", "With 3 CH₃, a form with a ligand on a neighbouring atom may lie lower."], "states": {"about": "All of these are r²SCAN+rVV10's, unless a key names another method. An atom's number is its place in the cell, and a bonded neighbour is any atom within about 1.3 times the sum of the covalent radii. A slab's gap and edges are those of the whole thin slab at its k-points, surface states and underside included, so they aren't the material's own. Where a molecule has no bound empty level, its LUMO is a state of its box. The dipole is the whole cell's, and is positive where its positive end is on top. Numbers differ from state to state. Positions are those of the reacting atom, its ligands and their bonded neighbours, or of the atoms around a vacancy, with the vacuum along +z.", "each": [{"state": "the starting surface", "formula": "Hf₃₃F₁₃₂", "other_starts_relaxed_by_dft_lie_higher_by_eV": [0.09], "bonded_neighbours_Å": {"Hf161": "F165 1.88, F150 1.98, F163 2.03, F162 2.05, F144 2.06, F164 2.07"}, "bonds_that_tie_it_to_the_surface_Å": {"Hf161": [1.98, 2.03, 2.05, 2.06, 2.07]}, "bader_charges_e": {"Hf161": 2.91}, "gap_eV": {"r²SCAN+rVV10": 5.83, "HSE06-D3(BJ)": 7.43}, "band_edges_from_the_vacuum_eV": {"r²SCAN+rVV10": {"highest_filled": -10.15, "lowest_empty": -4.32}, "HSE06-D3(BJ)": {"highest_filled": -11.32, "lowest_empty": -3.89}}, "dipole_e_Å": 0.37, "positions_Å": "F144 2.66 -0.51 17.29; F150 2.11 -2.61 18.68; Hf161 2.89 -0.89 19.29; F162 3.44 1.08 19.09; F163 0.98 -0.21 19.30; F164 4.79 -1.47 18.71; F165 3.14 -1.11 21.14"}, {"state": "the surface with 2 CH₃ on its Hf atom and 2 F fewer", "formula": "Hf₃₃C₂H₆F₁₃₀", "other_starts_relaxed_by_dft_lie_higher_by_eV": [0.04, 0.07, 0.14], "bonded_neighbours_Å": {"Hf160": "F162 2.11, F144 2.20, F163 2.20, F161 2.21, F149 2.26, C164 2.18, C168 2.18"}, "bonds_that_tie_it_to_the_surface_Å": {"Hf160": [2.11, 2.2, 2.2, 2.21, 2.26]}, "ligands'_bonds_to_metal_atoms_Å": ["CH₃: C164–Hf160 2.18", "CH₃: C168–Hf160 2.18"], "rise_from_its_starting_place_Å": 0.12, "bader_charges_e": {"Hf160": 2.59, "C164": -0.49, "C168": -0.48, "sum over the ligands": -0.97}, "gap_eV": {"r²SCAN+rVV10": 2.64, "HSE06-D3(BJ)": 3.68}, "dipole_e_Å": 0.33}, {"state": "the surface with 3 CH₃ on its Hf atom and 3 F fewer", "formula": "Hf₃₃C₃H₉F₁₂₉", "other_starts_relaxed_by_dft_lie_higher_by_eV": [0.0, 0.0, 0.02], "bonded_neighbours_Å": {"Hf159": "C171 2.16, C167 2.17, C163 2.18, F143 2.18, F161 2.20"}, "bonds_that_tie_it_to_the_surface_Å": {"Hf159": [2.18, 2.2]}, "ligands'_bonds_to_metal_atoms_Å": ["CH₃: C163–Hf159 2.18", "CH₃: C167–Hf159 2.17", "CH₃: C171–Hf159 2.16"], "rise_from_its_starting_place_Å": 1.3, "bader_charges_e": {"Hf159": 2.39, "C163": -0.54, "C167": -0.54, "C171": -0.56, "sum over the ligands": -1.53}, "gap_eV": {"r²SCAN+rVV10": 2.24, "HSE06-D3(BJ)": 3.27}, "band_edges_from_the_vacuum_eV": {"r²SCAN+rVV10": {"highest_filled": -6.75, "lowest_empty": -4.51}, "HSE06-D3(BJ)": {"highest_filled": -7.4, "lowest_empty": -4.13}}, "dipole_e_Å": 0.22, "positions_Å": "F143 3.43 0.86 18.74; Hf159 2.63 0.02 20.59; F161 1.14 -0.24 19.01; C163 4.33 1.06 21.49; H164 5.27 0.76 21.01; H165 4.26 2.15 21.42; H166 4.41 0.81 22.55; C167 1.07 0.76 21.89; H168 1.39 0.69 22.94; H169 0.83 1.81 21.69; H170 0.14 0.19 21.79; C171 3.00 -2.01 21.23; H172 3.35 -1.96 22.27; H173 2.10 -2.62 21.20; H174 3.78 -2.52 20.65"}, {"state": "CH₄", "formula": "CH₄", "bonded_neighbours_Å": {"H1": "C2 1.09"}, "bader_charges_e": {"H1": -0.01, "C2": 0.02}}, {"state": "HF", "formula": "HF", "bonded_neighbours_Å": {"H1": "F2 0.92"}, "bader_charges_e": {"H1": 0.72, "F2": -0.72}}, {"state": "the surface without its Hf atom and 4 F", "formula": "Hf₃₂F₁₂₈", "other_starts_relaxed_by_dft_lie_higher_by_eV": [0.29], "bonded_neighbours_Å": {"F144": "Hf24 1.88", "F149": "Hf32 1.87", "F160": "Hf29 1.87", "Hf24": "F144 1.88, F145 1.91, F123 2.11, F118 2.12, F132 2.16, F117 2.19, F133 2.23", "Hf25": "F143 1.87, F133 2.01, F119 2.02, F110 2.02, F124 2.04, F116 2.11", "Hf32": "F149 1.87, F111 2.06, F138 2.06, F135 2.07, F115 2.09, F140 2.13, F137 2.18", "Hf27": "8 F at 2.06 to 2.13"}, "gap_eV": {"r²SCAN+rVV10": 6.04, "HSE06-D3(BJ)": 7.61}, "dipole_e_Å": 0.0, "positions_Å": "Hf24 2.93 2.69 17.87; Hf25 -0.49 0.46 17.83; Hf27 2.47 -0.37 15.09; Hf32 2.19 -4.04 16.97; F144 3.65 1.93 19.43; F149 2.15 -3.84 18.83; F160 5.85 -2.02 18.85"}, {"state": "HfF(CH₃)₃", "formula": "HfC₃H₉F", "bonded_neighbours_Å": {"Hf1": "F2 1.89, C7 2.19, C3 2.19, C11 2.19"}, "bader_charges_e": {"Hf1": 2.38, "F2": -0.71, "C3": -0.55, "C7": -0.55, "C11": -0.55}, "homo_lumo_gap_eV": {"r²SCAN+rVV10": 5.31, "HSE06-D3(BJ)": 6.29}, "positions_Å": "Hf1 8.74 8.79 8.24; F2 8.76 8.20 6.45; C3 6.70 8.83 9.04; H4 6.03 9.46 8.46; H5 6.25 7.83 9.08; H6 6.71 9.22 10.07; C7 9.94 7.48 9.52; H8 9.94 7.86 10.55; H9 9.55 6.46 9.55; H10 10.98 7.41 9.20; C11 9.56 10.82 8.41; H12 10.61 10.87 8.11; H13 9.02 11.54 7.80; H14 9.50 11.16 9.45"}, {"state": "HfF₄", "formula": "HfF₄", "bonded_neighbours_Å": {"Hf1": "F5 1.89, F2 1.89, F4 1.89, F3 1.89"}, "bader_charges_e": {"Hf1": 2.78, "F5": -0.69}}, {"state": "Al(CH₃)₃", "formula": "AlC₃H₉", "bonded_neighbours_Å": {"Al1": "C2 1.95, C10 1.95, C6 1.95"}, "bader_charges_e": {"Al1": 2.35, "C10": -0.75}}, {"state": "AlF(CH₃)₂", "formula": "AlC₂H₆F", "bonded_neighbours_Å": {"Al1": "F2 1.66, C3 1.94, C7 1.94"}, "bader_charges_e": {"Al1": 2.41, "F2": -0.89, "C7": -0.77}}]}, "run_times": ["r²SCAN+rVV10 relaxation in our DFT code, with the learned potential PET-MAD choosing the steps, 14 runs (160 to 174 atoms): 95 to 326 s each on 16 vCPUs (AMD EPYC, AMD EPYC 9755, Intel Xeon).", "r²SCAN+rVV10 single point in our DFT code, with a search for lower electronic states, 14 runs (160 to 174 atoms): 268 to 413 s each on 16 vCPUs (AMD EPYC, AMD EPYC 9755, Intel Xeon).", "search for low forms with the learned potential PET-MAD and D3(BJ), 9 runs (160 to 174 atoms): 2,297 to 6,345 s each on 16 vCPUs (AMD EPYC, Intel Xeon).", "search for low forms with the learned potential PET-MAD and D3(BJ) (165 atoms): 3,298 s on 32 vCPUs (AMD EPYC).", "rev-vdW-DF2 single point in our DFT code, with a search for lower electronic states, 5 runs (160 to 174 atoms): 113 to 232 s each on 16 vCPUs (AMD EPYC, AMD EPYC 9755, Intel Xeon).", "RPBE single point in our DFT code, with a search for lower electronic states, 5 runs (160 to 174 atoms): 76 to 267 s each on 16 vCPUs (AMD EPYC, AMD EPYC 9755, Intel Xeon).", "HSE06-D3(BJ) single point in our DFT code, with a search for lower electronic states (165 atoms): 26 s on one H100.", "ωB97M-V single point in our DFT code, with a search for lower electronic states (165 atoms): 86 s on one H100.", "HSE06-D3(BJ) single point in our DFT code, with a search for lower electronic states, 4 runs (160 to 174 atoms): 26 to 31 s each on one H200.", "ωB97M-V single point in our DFT code, with a search for lower electronic states, 4 runs (160 to 174 atoms): 71 to 94 s each on one H200.", "search for a molecule's low forms with the learned potential OrbMol-v2, 6 runs (2 to 14 atoms): 12 to 26 s each on 8 vCPUs (AMD EPYC, Intel Xeon).", "r²SCAN+rVV10 relaxation of a molecule in our DFT code, with the learned potential OrbMol-v2 choosing the steps, 6 runs (2 to 14 atoms): 12 to 47 s each on 16 vCPUs (AMD EPYC).", "r²SCAN+rVV10 single point of a molecule in our DFT code, with a search for lower electronic states, 6 runs (2 to 14 atoms): 32 to 80 s each on 8 vCPUs (AMD EPYC).", "rev-vdW-DF2 single point of a molecule in our DFT code, with a search for lower electronic states, 6 runs (2 to 14 atoms): 18 to 84 s each on 8 vCPUs (AMD EPYC).", "RPBE single point of a molecule in our DFT code, with a search for lower electronic states, 6 runs (2 to 14 atoms): 9 to 50 s each on 8 vCPUs (AMD EPYC).", "HSE06-D3(BJ) single point of a molecule in our DFT code, with a search for lower electronic states, 4 runs (2 to 13 atoms): 19 to 41 s each on 8 vCPUs (AMD EPYC).", "ωB97M-V single point of a molecule in our DFT code, with a search for lower electronic states, 2 runs (2 to 5 atoms): 66 to 72 s each on 8 vCPUs (AMD EPYC).", "HSE06-D3(BJ) single point of a molecule in our DFT code, with a search for lower electronic states, 2 runs (5 to 14 atoms): 11 to 18 s each on one H200.", "ωB97M-V single point of a molecule in our DFT code, with a search for lower electronic states, 3 runs (10 to 14 atoms): 19 to 25 s each on one H200.", "ωB97M-V single point of a molecule in our DFT code, with a search for lower electronic states (5 atoms): 17 s on one H100.", "a run of our DFT code that needed more memory, 2 runs (10 to 13 atoms): 31 to 49 s each on 8 vCPUs (AMD EPYC).", "r²SCAN+rVV10 single point of the bulk crystal in our DFT code, with a search for lower electronic states (30 atoms): 32 s on 16 vCPUs (AMD EPYC).", "rev-vdW-DF2 single point of the bulk crystal in our DFT code, with a search for lower electronic states (30 atoms): 13 s on 16 vCPUs (AMD EPYC).", "RPBE single point of the bulk crystal in our DFT code, with a search for lower electronic states (30 atoms): 12 s on 16 vCPUs (AMD EPYC).", "HSE06-D3(BJ) single point of the bulk crystal in our DFT code, with a search for lower electronic states (30 atoms): 26 s on one H200.", "ωB97M-V single point of the bulk crystal in our DFT code, with a search for lower electronic states (30 atoms): 43 s on one H200."]}